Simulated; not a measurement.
{"formula": "C15H15N3S", "space_group": "P-1", "property": "orbital make-up of the electronic states", "method": {"name": "r²SCAN+rVV10, with Löwdin's projections of the states", "program": "our DFT code", "known_error": "In our tests on 61 crystals, our DFT code and VASP agreed within 0.05 eV on a centre and 1 point on a share nine times in ten, but another choice of orbitals often changes a share by 10 to 60% of itself, and typically moves a centre by 0.1 eV, or by 0.3 for an early metal's d and 0.7 for a metal's p."}, "notes": ["Our DFT code projects the states on free atoms' orbitals, made orthogonal by Löwdin's method, and our own script averages over energy, so counts and shares are approximate.", "A shell's centre is the mean energy of the middle 80% of its filled states, over all its element's atoms, and its marks are the means around their 10% and 90% points. Its count includes its share of the bonds, so a formally empty shell has one too.", "Energies are from the valence-band top, and states are counted down to −12 eV. A shell may have gaps between its marks, so its centre is a mean and needn't be a level. Weight in a distant band can pull a mark far out, and the centre too.", "The shares of the highest filled and the lowest empty state are means over any states that are degenerate with them. Those within 0.3 eV can differ, since a flatter band nearby can outweigh that state.", "The rest of the states lies in shells that aren't named, such as most elements' outer s, or in no orbital, as between the atoms.", "The remaining notes are on the crystal's structure and ground state.", "In a crystal of molecules, the gap in r²SCAN+rVV10 was typically 35 to 45% narrower than by G₀W₀ in our tests."], "caution": "Some of these results are doubtful; see the notes after them.", "structure": {"cell": {"a": 5.762, "b": 10.217, "c": 11.341, "alpha": 106.24, "beta": 90.82, "gamma": 87.6}, "sites": [["C", "2i", 0.0266, 0.4596, 0.3344], ["C", "2i", 0.0757, 0.6967, 0.2642], ["C", "2i", 0.1045, 0.3884, 0.7829], ["C", "2i", 0.1306, 0.5074, 0.7478], ["C", "2i", 0.2078, 0.5447, 0.3814], ["C", "2i", 0.2151, 0.806, 0.9962], ["C", "2i", 0.2199, 0.8875, 0.9169], ["C", "2i", 0.2356, 0.6645, 0.3473], ["C", "2i", 0.2773, 0.9908, 0.687], ["C", "2i", 0.4067, 0.7224, 0.0072], ["C", "2i", 0.3888, 0.1968, 0.1415], ["C", "2i", 0.4186, 0.8865, 0.848], ["C", "2i", 0.3959, 0.279, 0.0624], ["C", "2i", 0.4301, 0.7528, 0.3957], ["C", "2i", 0.4327, 0.2651, 0.4967], ["H", "2i", 0.0071, 0.3672, 0.3619], ["H", "2i", 0.0934, 0.7912, 0.2402], ["H", "2i", 0.0594, 0.8075, 0.0492], ["H", "2i", 0.0717, 0.9524, 0.908], ["H", "2i", 0.2289, 0.3604, 0.8451], ["H", "2i", 0.2732, 0.5731, 0.7834], ["H", "2i", 0.2209, 0.094, 0.5598], ["H", "2i", 0.2349, 0.1973, 0.1957], ["H", "2i", 0.2467, 0.3456, 0.0575], ["H", "2i", 0.3286, 0.5171, 0.4452], ["H", "2i", 0.3772, 0.167, 0.4392], ["H", "2i", 0.2759, 0.3296, 0.5269], ["H", "2i", 0.3998, 0.6589, 0.0692], ["H", "2i", 0.416, 0.9777, 0.2274], ["H", "2i", 0.4649, 0.6903, 0.561], ["N", "2i", 0.3361, 0.0812, 0.6253], ["N", "2i", 0.4334, 0.9734, 0.7713], ["N", "2i", 0.4774, 0.8409, 0.3379], ["S", "2i", 0.0294, 0.9078, 0.6493]], "relaxed_in": "r²SCAN+rVV10", "starting_structure": "a measured one from the Crystallography Open Database"}, "values": {"filled_shells": {"C 2p": {"electrons_per_atom": 2.8, "centre_eV": -5.0, "lower_mark_eV": -9.6, "upper_mark_eV": -1.3}, "H 1s": {"electrons_per_atom": 0.7, "centre_eV": -6.06, "lower_mark_eV": -10.1, "upper_mark_eV": -3.3}, "N 2p": {"electrons_per_atom": 3.5, "centre_eV": -5.77, "lower_mark_eV": -10.6, "upper_mark_eV": -0.9}, "S 3p": {"electrons_per_atom": 4.4, "centre_eV": -1.3, "lower_mark_eV": -4.9, "upper_mark_eV": -0.1}}, "shares_within_0.3_eV_of_the_valence_band_top_percent": {"S 3p": 50, "C 2p": 26, "N 2p": 21, "H 1s": 1, "the rest": 2}, "shares_within_0.3_eV_of_the_conduction_band_bottom_percent": {"C 2p": 68, "N 2p": 17, "S 3p": 7, "H 1s": 3, "the rest": 5}, "shares_of_the_highest_filled_state_percent": {"C 2p": 48, "N 2p": 37, "S 3p": 13, "H 1s": 2, "the rest": 1}, "shares_of_the_lowest_empty_state_percent": {"C 2p": 64, "N 2p": 16, "S 3p": 9, "H 1s": 5, "the rest": 5}}, "ground_state": {"method": "r²SCAN+rVV10", "program": "our DFT code", "energy_above_hull_meV_per_atom": 196, "magnetic_order": "none"}, "notes_on_the_results": {"notes": ["What a shell has below the lowest energy that is counted, as in the 2s bands of N, O and F, is left out, so its count can be short. That limit may run through a band here, so the marks and centres of H 1s and N 2p may depend on it.", "The remaining notes are on the crystal's structure and ground state.", "Its volume ends 9% smaller than in the measured structure from which it began. The calculation leaves out thermal and zero-point expansion."]}, "run_times": {"this_property": ["Our DFT code, r²SCAN+rVV10 single point with density of states (68 atoms, 45 k-points, 300-point k-mesh for the density of states): 2.3 min on 16 vCPUs (AMD EPYC)."]}}